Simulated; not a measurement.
{"formula": "CuN3", "space_group": "I4_1/amd", "property": "dielectric response", "method": {"name": "r²SCAN perturbation theory for the field, and r²SCAN+rVV10 finite displacements for the vibrations, at 0 K", "program": "dft"}, "notes": ["In our tests on crystals that have gaps under 1.5 eV and no Pb or Bi, the electronic permittivity was up to 40% off.", "Our six compounds of Cu had electronic permittivities 15 to 38% too high.", "The indices and the reflectance, at normal incidence, hold well below the gap and above the vibrations, and the polarisability is by Clausius and Mossotti's relation. A single permittivity is a mean over directions, and the single index and the reflectance follow from the mean electronic permittivity. The principal indices are listed lowest first, and the birefringence is their spread.", "Tensors have x along a and y in the plane of a and b, and a Born tensor is that of the atom at its site's listed position, with a row for each direction of the field. An element's sites are numbered in the structure's order.", "The listed frequencies are harmonic, at Γ and transverse, with each degenerate set given once, and a negative one is imaginary. Stability away from Γ wasn't calculated.", "The remaining notes are on the crystal's structure and ground state.", "r²SCAN makes azides too stable beside N₂. So an azide can seem stable though the real one would release energy by giving off N₂."], "caution": "The crystal's structure or ground state is in some doubt; see the notes after the results.", "values": {"static_permittivity": null, "electronic_permittivity": 6.77, "ionic_permittivity": null, "refractive_index": 2.6, "principal_refractive_indices": [2.23, 2.23, 3.218], "birefringence": 0.988, "reflectance_below_the_gap": 0.198, "electronic_polarisability_Å3_per_formula_unit": 7.15, "static_permittivity_tensor": null, "electronic_permittivity_tensor": [[4.97, 0, 0], [0, 4.97, 0], [0, 0, 10.4]], "born_charges_e": [{"site": "Cu", "mean": 1.01, "tensor": [[1.33, 0, 0], [0, 1.36, 0.41], [0, 0.84, 0.35]]}, {"site": "N1", "mean": 1.58, "tensor": [[-0.56, 0, 0], [0, 1.07, 2.75], [0, 2.34, 4.23]]}, {"site": "N2", "mean": -1.3, "tensor": [[-0.46, 0, 0], [0, -1.15, -1.58], [0, -1.46, -2.29]]}], "infrared_active_frequencies_cm-1": [-95, -64, 41, 77, 152, 176, 368, 389, 497, 570, 570, 2079, 2138], "permittivity_that_each_adds": null, "other_optical_frequencies_cm-1": [-138, -70, 35, 40, 59, 86, 87, 113, 166, 232, 248, 289, 374, 415, 491, 501, 584, 1312, 1329, 1351, 2072], "highest_polar_longitudinal_frequency_cm-1": 2202}, "structure": {"origin_choice": 2, "cell": {"a": 7.916, "c": 5.81}, "sites": [["Cu", "8c", 0, 0, 0], ["N", "8d", 0, 0, 0.5], ["N", "16h", 0, 0.0653, 0.6824]], "relaxed_in": "r²SCAN+rVV10", "starting_structure": "a calculated one from the Materials Project"}, "ground_state": {"method": "r²SCAN+rVV10", "program": "dft", "energy_above_hull_meV_per_atom": 598, "magnetic_order": "none"}, "notes_on_the_results": {"notes": ["The static permittivity is too unsure to count as a result. A vibration at Γ is imaginary, at 138i cm⁻¹, so in r²SCAN+rVV10 the crystal would distort, unless zero-point motion or heat holds it. The ions' response holds only at a minimum. Moving the atoms along the vibration at 138i cm⁻¹ would lower the space group to I-42d. From the electrons and the real vibrations alone, the static permittivity would be 5.73 in the plane of a and b and 11.8 along c, with a mean of 7.74.", "The lowest optical vibration's kinetic energy is 78% N and 22% Cu, and the highest one's 100% N.", "By site, the lowest vibration's kinetic energy is 59% N2, 22% Cu and 19% N1.", "The structure's symmetry forbids piezoelectricity.", "The remaining notes are on the crystal's structure and ground state.", "The crystal's relaxation began in space group I4_1/a with 16 atoms in the primitive cell, and ended within 0.03 Å of the higher symmetry of space group I4_1/amd.", "The crystal's strongest bonds, judged by their lengths, formed chains before its relaxation, and now form a three-dimensional network.", "At its size, the gap in r²SCAN+rVV10 is typically 20 to 40% too narrow, by our tests, and can be under half the real one."], "on_the_method": {"known_error": "In our tests against measurements, in r²SCAN, electronic permittivities over 5, in transition metals' compounds, were typically 16% too high (12 crystals)."}}, "run_times": {"this_property": ["r²SCAN+rVV10 finite-difference Γ-point phonons with their ground state (16 atoms, 160 k-points): 6.0 min on 16 vCPUs (AMD EPYC).", "r²SCAN DFPT permittivity and Born charges with their ground state (16 atoms, 160 k-points, 896-point k-mesh for the field's response in a reduced basis): 6.6 min on 16 vCPUs (Intel Xeon).", "Together these used 3.4 vCPU-hours."]}}